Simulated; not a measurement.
{"formula": "Zr4Co3Rh", "space_group": "R-3m", "property": "magnetocrystalline anisotropy and orbital moments", "method": {"name": "r²SCAN with spin–orbit coupling, in the projected form, by second variation, summed by tetrahedra", "program": "dft", "known_error": "On 20 ferromagnetic metals in our tests, given their measured structures and orders, it had the measured easy direction for 16 and the anisotropy constant within a factor of two for 10, but another order can reverse its sign. r²SCAN has no unique form for spins that can tilt. On 60 random magnets with small cells, in the DFT code but with smearing, older PAW data and coarser k-meshes, the spin–orbit part in its multicollinear form, which we trust less, differed from the projected form's by a median of 21%, and had the other sign for 6. In the projected form, second variation came within 10% of self-consistent runs for 56 of the 58 of those that had both."}, "notes": ["The anisotropy is for 0 K, and includes the dipolar energy. We haven't tested the orbital moments against measurements.", "An element's sites are numbered as they come in the structure.", "The remaining notes are on the crystal's structure and ground state.", "r²SCAN puts the magnetic metals Cr, Fe and Co too low in energy beside many of their compounds, so one that has been made can seem unstable, most of all where that element is among its competing phases.", "r²SCAN can give a metal moments that are too large, or that the real one lacks, and can choose the wrong order."], "caution": "Some of these results are doubtful; see the notes after them.", "structure": {"cell": {"a": 4.568, "c": 22.427}, "sites": [["Zr", "6c", 0, 0, 0.1233], ["Zr", "6c", 0, 0, 0.3731], ["Co", "3a", 0, 0, 0], ["Co", "6c", 0, 0, 0.2506], ["Rh", "3b", 0, 0, 0.5]], "relaxed_in": "r²SCAN", "starting_structure": "a calculated one from the Alexandria database"}, "values": {"anisotropy_constant_MJ_per_m3": 0.0055, "anisotropy_energy_meV_per_magnetic_atom": 0.0016, "easy_axis": "c", "direction_is_clear_of_the_k_point_error": false, "spin_magnetisation_T": 0.34, "orbital_moments_μB": {"spins along c": {"Zr1": -0.009, "Zr2": -0.008, "Co1": 0.054, "Co2": 0.054, "Rh": 0.021}, "spins along a": {"Zr1": -0.007, "Zr2": -0.01, "Co1": 0.056, "Co2": 0.054, "Rh": 0.02}}}, "ground_state": {"method": "r²SCAN", "program": "dft", "energy_above_hull_meV_per_atom": 18, "magnetic_order": "ferromagnetic"}, "notes_on_the_results": {"notes": ["Spin–orbit coupling is added to the collinear state by second variation. In r²SCAN the spin moments within atomic spheres are Zr1 −0.07, Zr2 −0.12, Co1 1.60, Co2 1.59, Rh 0.30 μB. The magnetic atoms are taken to be those of Co1 and Co2.", "The easy axis comes out as c. Spins at right angles to it, along a, cost 0.0016 meV per magnetic atom more, so K = 0.0055 MJ/m³, to within about 0.0054 from the k-points and how they are summed. K is too near its error, so which direction is easier isn't settled.", "In meV per magnetic atom, the energy along a less that along c is made of +0.0017 from spin–orbit coupling in second variation with smearing, +0.0004 from removing the smearing and −0.0006 from the dipolar fields between the atoms (without a sample's shape). Half the change in each element's spin–orbit energy is Zr −0.0058, Co −0.0072, Rh +0.0145. That splits what two elements cause together equally between them, and would add up to the first part if second order were exact.", "Orbital moments are means over a site's atoms, projected on orthogonalised (Löwdin) atomic orbitals, in second variation, and positive where parallel to the atom's spin.", "The anisotropy field 2|K|/M would be 0.041 T and the hardness 0.24, but no field, magnetic hardness or energy product is given as a value, since K's sign isn't settled.", "The elements' parts nearly cancel, so second variation may be far off a self-consistent result.", "The dipolar part is summed over the spin density of the run without spin–orbit coupling. It leaves out each atom's field on itself, taking an atom to be all the points that lie nearest to it.", "In its projected form, r²SCAN sees the spin density only along the direction that is being tested, so a tilt of the spins away from that direction has no exchange field.", "The finest k-mesh has 2,048 points. The directions' energies are summed on it by tetrahedra, which have no smearing but converge more slowly with the k-mesh. The density, the spin and orbital moments and the elements' shares have a Gaussian smearing of 0.1 eV. The PAW data and the cutoff, of 561 eV, are the defaults of the DFT code."]}, "run_times": {"this_property": ["r²SCAN single point (8 atoms, 256 k-points, spin-polarised): 42 s on 4 vCPUs (Intel Xeon).", "NumPy and SciPy, dipolar sum over the spin density: 9 s on 4 vCPUs (Intel Xeon).", "r²SCAN single point with force-theorem magnetic anisotropy, continued from the converged state (8 atoms, 256 k-points, 2,048-point k-mesh for the non-self-consistent bands, spin-polarised): 6.0 min on 4 vCPUs (Intel Xeon).", "Together these used 27 vCPU-minutes."]}}